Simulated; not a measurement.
{"formula": "MgZn2Ga7", "space_group": "Cmmm", "property": "Bader charges", "method": {"name": "r²SCAN, with Bader's analysis of the density", "program": "our DFT code", "known_error": "In our tests on over 100 crystals, our DFT code's and VASP's mean charges of an element differed by 0.01 e in the median, and by about 0.3 e at most, in perchlorates, where our DFT code's match a calculation with all the electrons."}, "notes": ["Sites are numbered by element in the order of the structure's list, and are given only where an element's atoms differ by 0.05 e or more.", "A Bader charge is not an oxidation state: in a salt it's usually smaller, and in an alloy it also counts how the atoms share the space.", "Our own script averages the atoms' charges, and gives any maximum of the density on a bond between two like atoms of a non-metal or metalloid to those atoms.", "Electrons between the atoms, as in an electride, count as an atom's unless the density has a maximum there."], "structure": {"cell": {"a": 8.445, "b": 15.035, "c": 2.963}, "sites": [["Mg", "2a", 0, 0, 0], ["Zn", "4j", 0, 0.3249, 0.5], ["Ga", "2c", 0.5, 0, 0.5], ["Ga", "4i", 0, 0.1861, 0], ["Ga", "8q", 0.2302, 0.0988, 0.5]], "relaxed_in": "r²SCAN", "starting_structure": "a calculated one from the Alexandria database"}, "values": {"mean_charges_e": {"Mg": 1.55, "Zn": 0.09, "Ga": -0.25}, "charges_of_unlike_sites_e": {"Ga1": 0.0, "Ga2": -0.17, "Ga3": -0.35}, "mean_basin_volumes_Å3": {"Mg": 6.0, "Zn": 17.6, "Ga": 21.0}}, "ground_state": {"method": "r²SCAN", "program": "our DFT code", "energy_above_hull_meV_per_atom": 128, "magnetic_order": "none"}, "run_times": {"this_property": ["Our DFT code, r²SCAN single point with Bader charges (10 atoms, 504 k-points): 48 s on 4 vCPUs (Intel Xeon)."]}}